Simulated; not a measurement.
{"material": "amorphous SiO₂/largely crystalline HfO₂ with an oxide layer of 50% Ba and 50% Ta", "family": "dipole layers between amorphous silica and largely crystalline hafnia", "design": {"dopant": "Ta", "codopant": "Ba", "share": 50}, "added_cations_1e14_per_cm2": {"Ba": 3.63, "Ta": 3.63}, "method": "Learned potentials made this structure. NEP89 quenched the two films, and PET-MAD relaxed them, and then, with every mass set to 25 u, melted the middle of the stack at 5000 K, held it at 3200 K for 4.5 ps, cooled it to 1400 K in 9 ps and then to 100 K, and relaxed it. r²SCAN at 500 eV (PAW, Γ point, dipole correction) then relaxed it for up to 12 steps, towards 0.12 eV/Å. Atoms tagged 0 stayed where the potentials put them, and those tagged 2 moved as one body. The undoped stacks' and crystalline oxides' values were calculated beforehand in the DFT code, with the same PAW files. A threshold shift is the vacuum step of a blank, which is the same stack with a layer of HfO₂, less this stack's.", "check_against_measurements": "This method missed its check: for six elements, differences between mean shifts were 0.32 V off, where 0.25 was allowed and predicting no change gives 0.44. That supports a large change's direction, and not its size. The other quantities are unchecked. No measured shift was compared for Ba.", "limits": "There is no silicon channel, gate metal or fixed charge, and the layer was put at the interface by hand. The potentials have no explicit long-range electrostatics. PET-MAD's energies favour large dipoles more than r²SCAN's do, so it probably exaggerates differences between layers. The slab's free faces can set its gap. The melt's height is fixed by an assumed volume for each oxide, which the added thickness mostly repeats.", "note": "This is one small glass. Its step scatters from glass to glass by 0.6 to 1.2 V, depending on the layer, so only the mean of many is a prediction. A state's shares are as the DFT code divides it among the atoms, and another division would give other shares.", "zero_of_the_shifts": "The blank only adds HfO₂ to HfO₂, which should shift nothing, yet its vacuum step lies 0.26 ± 0.05 V from that of the stack with no layer, for an unknown cause. So the zero of these shifts is unsure by about that much, and those from the blank were mostly more negative than the measured ones.", "threshold_shift_of_all_cells_V": {"mean": -0.731, "standard_error": 0.082, "cells": 128, "mean_from_the_stack_with_no_layer": -0.466}, "r2SCAN": {"vacuum_step_hafnia_less_silica_eV": -1.939, "slab_gap_eV": 3.283, "highest_filled_state_shares": {"Si": 0.05, "O": 0.94, "Hf": 0.0, "Ba": 0.01, "Ta": 0.0}, "lowest_empty_state_shares": {"Si": 0.0, "O": 0.38, "Hf": 0.24, "Ba": 0.0, "Ta": 0.37}, "threshold_shift_V": 0.566, "largest_force_left_eV_per_angstrom": 0.119, "dopants": {"Ba": {"effective_coordination_number": 4.88, "oxygen_bond_angstrom": 2.684, "share_of_its_oxygens_on_Si": 0.42, "share_of_its_oxygens_on_Hf": 0.53}, "Ta": {"effective_coordination_number": 5.07, "oxygen_bond_angstrom": 1.94, "share_of_its_oxygens_on_Si": 0.24, "share_of_its_oxygens_on_Hf": 0.62}}, "Si_O_Si_bridges": 44, "oxygens_on_one_Si": 9, "O_O_bonds": 0}, "structure_from_the_learned_potentials": {"cell_angstrom": [10.5, 10.5, 30.0], "elements": "Si Si Si O Si O Si O O O O Si Si Si Si O O Si O Si Si O O Si O Si O O Si O O Si O Si O Si Si O Si Si Si O O O O O O O O Si O O O O Si O O O O O O O O O O O O O O O O O O Hf Hf O O O O O O O O O Hf O O O O O O O O Hf O O O Hf O Hf O O Hf O Hf Hf Hf O O O Hf O O Hf Hf O O Hf O O Hf Hf O O O Hf Hf O O Hf Hf O Hf O O O O Hf Hf O O Hf O O O O O O Ba O O Ta Ta O O Ba O O O Ba O Ta O Ba Ta O", "tags": "1011110001110111010111011010011010000100011100000101010010010000010101112111121121112221222121112212112211222222221122221121211112112121121212211111111111111111111111", "positions_angstrom": [[3.116, 6.526, 11.774], [4.583, 10.281, 6.42], [7.001, 5.513, 10.817], [0.692, 1.031, 11.392], [9.012, 9.263, 13.508], [7.956, 4.083, 10.431], [7.96, 3.932, 8.806], [3.571, 0.845, 5.662], [2.392, 4.998, 7.924], [8.798, 10.339, 12.309], [6.011, 6.65, 10.035], [7.26, 6.681, 13.835], [2.43, 1.911, 6.179], [2.159, 0.361, 11.514], [4.909, 2.93, 10.798], [3.061, 0.649, 10.181], [4.439, 0.126, 8.023], [2.849, 3.667, 12.848], [9.932, 1.533, 7.678], [0.036, 2.804, 13.801], [9.598, 1.067, 11.576], [4.144, 7.64, 12.182], [4.771, 2.489, 9.201], [0.775, 8.217, 11.943], [5.685, 1.767, 11.594], [3.667, 1.329, 8.825], [3.027, 6.335, 10.121], [2.744, 3.464, 5.751], [8.448, 7.494, 6.977], [10.494, 8.602, 13.356], [1.885, 9.275, 11.476], [3.612, 7.319, 6.707], [3.321, 5.206, 12.757], [7.721, 10.218, 6.238], [0.664, 5.128, 6.058], [2.115, 6.365, 8.756], [6.062, 6.389, 8.446], [9.41, 2.33, 12.625], [2.249, 4.91, 6.299], [8.604, 1.15, 8.532], [9.87, 1.815, 6.075], [3.367, 3.035, 11.435], [10.152, 8.222, 10.788], [5.956, 6.916, 14.82], [9.361, 3.34, 5.737], [0.924, 1.578, 5.61], [7.606, 2.42, 8.347], [9.434, 7.773, 8.255], [8.337, 8.736, 5.936], [9.731, 7.086, 9.693], [4.711, 6.505, 7.585], [2.91, 0.591, 12.918], [7.852, 10.403, 7.851], [7.786, 8.194, 13.442], [9.651, 4.77, 6.481], [9.295, 4.494, 8.053], [0.598, 6.276, 9.343], [6.132, 10.405, 5.893], [3.072, 6.178, 5.651], [9.752, 3.679, 14.898], [4.128, 8.732, 6.121], [7.008, 7.414, 7.671], [8.808, 6.131, 6.146], [6.715, 4.896, 8.435], [2.352, 7.602, 7.717], [8.442, 6.406, 10.337], [8.712, 0.802, 5.495], [8.251, 5.741, 14.672], [2.51, 1.845, 7.806], [8.932, 1.064, 10.11], [7.0, 5.884, 12.45], [1.222, 3.582, 13.02], [8.767, 1.744, 24.432], [1.64, 7.014, 20.536], [6.678, 0.134, 20.455], [5.311, 5.212, 20.858], [8.484, 3.649, 18.131], [8.737, 3.495, 22.477], [5.39, 3.421, 18.876], [0.245, 0.05, 19.044], [1.083, 8.73, 24.505], [2.978, 10.369, 18.821], [3.06, 7.063, 18.897], [2.625, 5.243, 20.598], [4.892, 5.232, 22.961], [8.771, 8.736, 24.441], [8.734, 10.484, 22.485], [4.162, 5.593, 16.961], [6.012, 3.486, 22.665], [3.522, 1.737, 24.443], [8.74, 6.994, 22.476], [10.161, 8.865, 17.144], [0.767, 6.989, 22.676], [1.577, 3.483, 20.519], [9.528, 1.285, 17.111], [2.639, 1.746, 20.43], [3.523, 8.728, 24.432], [7.481, 6.986, 24.058], [7.825, 1.853, 20.088], [10.147, 5.24, 22.963], [0.256, 3.556, 19.04], [7.811, 5.028, 20.325], [7.476, 3.49, 24.058], [3.488, 6.966, 22.483], [6.792, 6.782, 20.479], [1.626, 0.01, 20.507], [10.147, 8.735, 22.974], [3.482, 10.489, 22.487], [3.483, 3.477, 22.478], [3.521, 5.223, 24.438], [10.148, 1.738, 22.97], [1.08, 1.738, 24.5], [1.078, 5.238, 24.495], [7.479, 10.488, 24.066], [3.931, 1.773, 18.706], [0.089, 5.313, 20.87], [0.76, 3.488, 22.679], [2.232, 10.484, 24.075], [6.332, 8.733, 24.489], [0.761, 10.485, 22.692], [6.56, 3.424, 20.449], [4.209, 8.797, 19.07], [6.326, 5.237, 24.487], [0.418, 7.06, 18.928], [8.768, 5.244, 24.428], [9.5, 5.316, 19.061], [4.053, 5.172, 19.08], [5.514, 0.204, 18.858], [5.644, 6.744, 18.881], [2.231, 6.98, 24.068], [0.097, 0.113, 15.966], [0.073, 8.735, 20.833], [4.891, 1.737, 22.967], [2.674, 8.76, 20.692], [6.329, 1.743, 24.49], [0.11, 1.773, 20.892], [8.156, 9.842, 19.286], [4.899, 8.732, 22.965], [9.561, 1.941, 18.994], [6.006, 10.487, 22.681], [5.385, 1.724, 20.922], [2.231, 3.484, 24.066], [6.013, 6.982, 22.667], [2.859, 3.56, 18.762], [7.182, 5.78, 17.012], [9.935, 5.475, 17.08], [8.962, 10.039, 14.919], [2.094, 10.246, 15.678], [5.369, 9.666, 12.079], [5.627, 4.368, 11.051], [8.434, 7.267, 19.368], [9.724, 8.776, 18.995], [5.601, 6.72, 16.704], [7.216, 3.113, 15.762], [1.538, 6.85, 12.228], [1.382, 6.858, 16.417], [4.972, 8.479, 17.16], [4.981, 0.304, 14.61], [5.663, 8.731, 20.714], [6.914, 3.232, 13.197], [3.866, 1.627, 16.721], [8.447, 4.435, 16.195], [3.478, 2.885, 14.154], [6.742, 0.648, 16.488], [3.336, 1.036, 14.881], [0.627, 1.505, 14.555]]}, "structure_after_r2SCAN": {"cell_angstrom": [10.5, 10.5, 30.0], "elements": "Si Si Si O Si O Si O O O O Si Si Si Si O O Si O Si Si O O Si O Si O O Si O O Si O Si O Si Si O Si Si Si O O O O O O O O Si O O O O Si O O O O O O O O O O O O O O O O O O Hf Hf O O O O O O O O O Hf O O O O O O O O Hf O O O Hf O Hf O O Hf O Hf Hf Hf O O O Hf O O Hf Hf O O Hf O O Hf Hf O O O Hf Hf O O Hf Hf O Hf O O O O Hf Hf O O Hf O O O O O O Ba O O Ta Ta O O Ba O O O Ba O Ta O Ba Ta O", "tags": "1011110001110111010111011010011010000100011100000101010010010000010101112111121121112221222121112212112211222222221122221121211112112121121212211111111111111111111111", "positions_angstrom": [[3.202, 6.578, 11.741], [4.583, 10.281, 6.42], [7.031, 5.504, 10.744], [0.808, 1.062, 11.323], [9.224, 9.349, 13.448], [7.996, 4.078, 10.42], [7.96, 3.932, 8.806], [3.571, 0.845, 5.662], [2.392, 4.998, 7.924], [8.961, 10.462, 12.311], [6.018, 6.671, 10.027], [7.546, 6.744, 13.616], [2.43, 1.911, 6.179], [2.25, 0.342, 11.486], [4.986, 2.934, 10.755], [3.15, 0.626, 10.174], [4.439, 0.126, 8.023], [2.992, 3.724, 12.753], [9.932, 1.533, 7.678], [0.17, 2.864, 13.604], [9.721, 1.153, 11.504], [4.185, 7.72, 12.174], [4.771, 2.489, 9.201], [0.876, 8.224, 11.904], [5.792, 1.793, 11.542], [3.667, 1.329, 8.825], [3.057, 6.368, 10.102], [2.744, 3.464, 5.751], [8.448, 7.494, 6.977], [10.732, 8.74, 13.341], [1.952, 9.267, 11.361], [3.612, 7.319, 6.707], [3.474, 5.257, 12.699], [7.721, 10.218, 6.238], [0.664, 5.128, 6.058], [2.115, 6.365, 8.756], [6.062, 6.389, 8.446], [9.522, 2.491, 12.44], [2.249, 4.91, 6.299], [8.604, 1.15, 8.532], [9.87, 1.815, 6.075], [3.45, 3.055, 11.362], [10.174, 8.179, 10.834], [6.278, 7.111, 14.575], [9.361, 3.34, 5.737], [0.924, 1.578, 5.61], [7.606, 2.42, 8.347], [9.434, 7.773, 8.255], [8.337, 8.736, 5.936], [9.749, 7.088, 9.685], [4.711, 6.505, 7.585], [3.053, 0.59, 12.85], [7.852, 10.403, 7.851], [8.106, 8.208, 13.174], [9.651, 4.77, 6.481], [9.295, 4.494, 8.053], [0.61, 6.271, 9.354], [6.132, 10.405, 5.893], [3.072, 6.178, 5.651], [10.02, 3.754, 14.759], [4.128, 8.732, 6.121], [7.008, 7.414, 7.671], [8.808, 6.131, 6.146], [6.715, 4.896, 8.435], [2.352, 7.602, 7.717], [8.448, 6.403, 10.276], [8.712, 0.802, 5.495], [8.567, 5.806, 14.419], [2.51, 1.845, 7.806], [8.978, 1.063, 10.087], [7.075, 5.87, 12.362], [1.379, 3.655, 12.897], [9.558, 1.968, 24.06], [2.264, 7.226, 20.144], [7.281, 0.358, 20.126], [5.971, 5.418, 20.45], [8.787, 3.849, 18.156], [9.527, 3.719, 22.106], [5.94, 3.668, 18.451], [0.837, 0.232, 18.566], [1.873, 8.954, 24.134], [3.563, 10.594, 18.492], [3.62, 7.287, 18.579], [3.249, 5.444, 20.278], [5.682, 5.457, 22.59], [9.561, 8.961, 24.07], [9.525, 10.708, 22.114], [4.602, 5.819, 16.666], [6.802, 3.71, 22.294], [4.312, 1.961, 24.072], [9.53, 7.219, 22.105], [10.615, 8.912, 16.8], [1.557, 7.213, 22.305], [2.172, 3.692, 20.104], [9.862, 1.501, 16.835], [3.264, 1.963, 20.112], [4.313, 8.952, 24.06], [8.271, 7.21, 23.686], [8.5, 1.988, 19.899], [10.937, 5.465, 22.592], [0.777, 3.731, 18.667], [8.45, 5.341, 20.174], [8.266, 3.714, 23.686], [4.278, 7.19, 22.112], [7.352, 7.026, 20.133], [2.223, 0.225, 20.075], [10.938, 8.96, 22.603], [4.272, 10.714, 22.116], [4.273, 3.701, 22.106], [4.311, 5.448, 24.066], [10.938, 1.962, 22.598], [1.871, 1.963, 24.129], [1.868, 5.462, 24.124], [8.269, 10.712, 23.694], [4.553, 1.997, 18.435], [0.766, 5.507, 20.508], [1.55, 3.712, 22.308], [3.022, 10.708, 23.704], [7.122, 8.958, 24.118], [1.551, 10.71, 22.32], [7.322, 3.67, 19.852], [4.781, 9.019, 18.778], [7.116, 5.461, 24.116], [0.978, 7.209, 18.568], [9.558, 5.469, 24.057], [10.05, 5.519, 18.824], [4.628, 5.37, 18.764], [6.087, 0.382, 18.552], [6.149, 7.054, 18.562], [3.021, 7.204, 23.697], [0.402, 0.237, 15.772], [0.724, 8.958, 20.436], [5.681, 1.962, 22.596], [3.286, 8.985, 20.371], [7.119, 1.967, 24.119], [0.784, 1.934, 20.503], [8.752, 10.031, 18.978], [5.689, 8.956, 22.594], [10.12, 2.09, 18.707], [6.797, 10.711, 22.31], [6.054, 2.009, 20.502], [3.022, 3.708, 23.695], [6.803, 7.206, 22.296], [3.418, 3.769, 18.418], [7.59, 6.018, 16.762], [10.318, 5.544, 16.825], [9.132, 10.033, 14.893], [2.422, 10.499, 15.572], [5.551, 9.664, 11.826], [5.674, 4.384, 10.993], [8.993, 7.464, 19.006], [10.287, 8.932, 18.655], [6.008, 6.978, 16.445], [7.52, 3.284, 15.699], [1.623, 6.858, 12.246], [1.778, 6.911, 15.964], [5.442, 8.761, 16.829], [5.349, 0.369, 14.3], [6.277, 8.952, 20.409], [7.01, 3.263, 13.125], [4.426, 1.754, 16.456], [8.759, 4.616, 15.988], [3.667, 2.955, 14.038], [7.107, 0.705, 16.173], [3.733, 1.112, 14.707], [0.645, 1.466, 14.231]]}, "run_times": ["melt and quench of 2 cells with the learned potential PET-MAD, 64 runs (166 atoms): 1,967 to 9,373 s each on 4 vCPUs (AMD EPYC, Intel Xeon).", "r²SCAN relaxation, 128 runs (166 atoms): 128 to 1,095 s each on 16 vCPUs (AMD EPYC, Intel Xeon).", "HSE06 single point, 4 runs (166 atoms): 546 to 1,048 s each on 16 vCPUs (AMD EPYC, Intel Xeon)."]}